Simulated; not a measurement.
{"formula": "La2MgN2Cl2", "space_group": "I4/mmm", "property": "band gap", "method": {"name": "HSE06, without phonons or spin–orbit coupling, but for the values that name the coupling", "program": "dft", "known_error": "In our tests on 150 semiconductors to which it gave 1 to 4 eV, HSE06 missed the measured gap by 0.3 eV on average, and was up to about 1 eV too narrow in ionic ones."}, "notes": ["Coordinates of k are in the reciprocal axes of the conventional cell."], "structure": {"cell": {"a": 4.152, "c": 15.153}, "sites": [["La", "4e", 0, 0, 0.3992], ["Mg", "2a", 0, 0, 0], ["N", "4c", 0, 0.5, 0], ["Cl", "4e", 0, 0, 0.1864]], "relaxed_in": "r²SCAN", "starting_structure": "a calculated one from the Alexandria database"}, "values": {"band_gap_eV": 1.52, "gap_type": "indirect", "valence_top_at": "zone-boundary point k = (0.5, 0.5, 0.5)", "conduction_bottom_at": "zone-boundary point k = (0, 0, 1)", "least_direct_gap_eV": 2.11, "least_direct_gap_at": "zone-boundary point k = (0, 0, 1)", "band_gap_with_spin_orbit_eV": 1.52}, "ground_state": {"method": "r²SCAN", "program": "dft", "energy_above_hull_meV_per_atom": 45, "band_gap_eV": 0.95, "magnetic_order": "none"}, "notes_on_the_results": {"notes": ["Spin–orbit coupling doesn't change the gap in r²SCAN on this structure, and so is taken not to change HSE06's."]}, "run_times": {"this_property": ["HSE06 single point with band energies (7 atoms, 147 k-points, bands at 3 k-points): 17 s on 16 vCPUs (Intel Xeon).", "r²SCAN+SOC single point with band energies (7 atoms, 147 k-points, with a search for the band edges over many further k-points): 12 s on 16 vCPUs (Intel Xeon).", "Together these used 7.7 vCPU-minutes.", "Of these, the runs added for a study of the band edges with spin–orbit coupling (methods run: r²SCAN+SOC) used 3.2 vCPU-minutes.", "A calculation may also rest on runs that weren't added for it."]}}